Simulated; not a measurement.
{"formula": "Cu4PtO5", "space_group": "P2/m", "property": "effective masses", "method": {"name": "r²SCAN without spin–orbit coupling or phonons, as the bare bands' conductivity masses, averaged over each edge's carriers at 300 K", "program": "The DFT code and BoltzTraP2 26.3.1", "known_error": "We have no test on magnets or on bands as narrow as its electrons' and holes', whose masses depend strongly on the functional, and whose real carriers often hop as small polarons."}, "notes": ["A carrier's mass is the harmonic mean over directions.", "The distance to the next band is the least at one k-point, among the states within 0.1 eV of the edge.", "Spin–orbit coupling on its heavy atoms can change the masses markedly.", "The moments are held in their order, which a real crystal may have lost at 300 K. Another order, even of nearly the same energy, can halve or double a heavy mass.", "The remaining notes are on the crystal's structure and ground state.", "r²SCAN binds monovalent Cu in oxides too weakly against divalent Cu and the metal, by about 0.1 eV for each Cu atom in our test against measurement. So it makes Cu₂O unstable against CuO and Cu, though the real one is stable.", "r²SCAN can choose the wrong magnetic order, or give one to a crystal that really has none."], "caution": "Some of these results are doubtful; see the notes after them.", "structure": {"cell": {"a": 4.172, "b": 5.17, "c": 10.552, "beta": 100.32}, "sites": [["Cu", "1a", 0, 0, 0], ["Cu", "1e", 0.5, 0.5, 0], ["Cu", "2m", 0.2013, 0, 0.3955], ["Cu", "2m", 0.4096, 0, 0.8063], ["Cu", "2n", 0.0673, 0.5, 0.1992], ["Pt", "2n", 0.3081, 0.5, 0.6063], ["O", "2k", 0, 0.2434, 0.5], ["O", "4o", 0.2067, 0.2486, 0.9045], ["O", "4o", 0.3814, 0.249, 0.29]], "relaxed_in": "r²SCAN", "starting_structure": "a calculated one from the Materials Project"}, "values": {"electron_mass_mₑ": 3.1, "electron_masses_by_direction_mₑ": {"along b": 1.3, "at 21° from a": 8.6, "at 9° from [101]": 14}, "electron_density_of_states_mass_mₑ": 3.6, "effective_density_of_conduction_states_at_300_K_per_cm3": 1.7e+20, "distance_to_the_next_conduction_band_of_its_spin_eV": 0.0, "hole_mass_mₑ": 3.1, "hole_masses_by_direction_mₑ": {"at 21° from a": 1.9, "along b": 3.6, "at 9° from [101]": 6.8}, "hole_density_of_states_mass_mₑ": 3.8, "effective_density_of_valence_states_at_300_K_per_cm3": 1.9e+20, "distance_to_the_next_valence_band_of_its_spin_eV": 0.05}, "ground_state": {"method": "r²SCAN", "program": "dft", "energy_above_hull_meV_per_atom": 17, "magnetic_order": "antiferromagnetic"}, "notes_on_the_results": {"notes": ["The gap of these bands, 0.38 eV, is well under HSE06's, 2.04, but HSE06 can overstate the gaps of such compounds, so either may be the nearer.", "The magnetic cell is twice as large as the crystal's primitive cell. That folds the bands, so the next band can be the same one, brought from another wavevector.", "The remaining notes are on the crystal's structure and ground state.", "In its magnetic order, a distortion shifts atoms by up to 0.03 Å, which is averaged out in the structure that is given.", "The ground state's band edges weren't searched for again with spin–orbit coupling, so its gap with that may be too wide.", "Without a U, the gap in r²SCAN of a compound with moments on an open d shell can be several times too narrow."]}, "run_times": {"this_property": ["r²SCAN single point with band energies, 9 runs (40 atoms, 90 k-points, spin-polarised): from 2.0 min (bands at 39 k-points) to 4.5 min (bands at 160 k-points) on 16 vCPUs (AMD EPYC), summing to 31 min.", "BoltzTraP2, band interpolation and Boltzmann transport (40 atoms, 26 bands, 531 irreducible k-points): 7 s on 4 vCPUs (Intel Xeon).", "Together these used 8.2 vCPU-hours."]}}